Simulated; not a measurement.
{"formula": "K6CaI8", "space_group": "Fm-3m", "property": "spin–orbit splittings at the band edges", "method": {"name": "r²SCAN with spin–orbit coupling", "program": "dft", "known_error": "In our tests on 11 semiconductors with no atom heavier than tellurium, r²SCAN's split-off energies were typically 5% under the measured ones (in Carrier and Wei, arXiv:cond-mat/0403409), while its gaps are usually too narrow, and its spin splittings have had only one test against measurement (Sakano et al., arXiv:1205.3005)."}, "notes": ["The bands, and so the gap, were made self-consistent with spin–orbit coupling, with no atom moved.", "The crystal has an inversion, which with time reversal keeps every level twofold, so no band's spins are split.", "The remaining notes are on the crystal's structure and ground state.", "The gap of a halide in r²SCAN+rVV10 is typically 25 to 35% too narrow, by our tests.", "With spin–orbit coupling a gap in r²SCAN+rVV10 is usually too narrow, so it needn't be nearer the real one than the gap without."], "caution": "Some of these results are doubtful; see the notes after them.", "values": {"r²SCAN_gap_without_the_coupling_eV": 4.8, "r²SCAN_gap_with_the_coupling_eV": 4.48, "valence_top_at": "Γ", "conduction_bottom_at": "Γ", "valence_spin_splitting_meV": 0, "valence_spin_splitting_coefficient_α_eV_Å": 0, "conduction_spin_splitting_meV": 0, "conduction_spin_splitting_coefficient_α_eV_Å": 0}, "structure": {"cell": {"a": 13.918}, "sites": [["K", "24d", 0, 0.25, 0.25], ["Ca", "4a", 0, 0, 0], ["I", "8c", 0.25, 0.25, 0.25], ["I", "24e", 0.2274, 0, 0]], "relaxed_in": "r²SCAN+rVV10", "starting_structure": "a guess, made by putting other elements into another crystal's structure, and relaxing or resizing it with learned potentials"}, "ground_state": {"method": "r²SCAN+rVV10", "program": "dft", "energy_above_hull_meV_per_atom": 10, "magnetic_order": "none"}, "notes_on_the_results": {"notes": ["Without the coupling, the valence edge at Γ is a threefold level. With it, the second pair of levels there lies under 1 meV lower than the first, and the third 368 meV lower. The closest fit to one threefold level has a split-off energy of 368 meV. That doesn't count as a value, since without the coupling another level lies 304 meV lower, and the coupling here may be strong enough to mingle the two.", "Without the coupling, the conduction edge isn't a threefold level that lies clear of the other bands, so it gets no split-off energy."]}, "run_times": {"this_property": ["r²SCAN single point, 2 runs (15 atoms): 13 s (16 k-points) and 20 s (4×4×4 k-mesh) on 4 vCPUs (Intel Xeon).", "r²SCAN single point with band energies (15 atoms, 16 k-points, bands at 22 k-points): 10 s on 16 vCPUs (Intel Xeon).", "r²SCAN single point with band energies (15 atoms, 16 k-points, bands at 2 k-points): 15 s on 4 vCPUs (Intel Xeon).", "r²SCAN+SOC single point with band energies (15 atoms, 16 k-points, with a search for the band edges over many further k-points): 23 s on 16 vCPUs (Intel Xeon).", "Together these used 12 vCPU-minutes."]}}